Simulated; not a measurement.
{"formula": "ScMg2Ge", "space_group": "P4/mmm", "property": "orbital make-up of the electronic states", "method": {"name": "r²SCAN, with Löwdin's projections of the states", "program": "our DFT code", "known_error": "In our tests on 61 crystals, our DFT code and VASP agreed within 0.05 eV on a centre and 1 point on a share nine times in ten, but another choice of orbitals often changes a share by 10 to 60% of itself, and typically moves a centre by 0.1 eV, or by 0.3 for an early metal's d and 0.7 for a metal's p."}, "notes": ["Our DFT code projects the states on free atoms' orbitals, made orthogonal by Löwdin's method, and our own script averages over energy, so counts and shares are approximate.", "A shell's centre is the mean energy of the middle 80% of its filled states, over all its element's atoms, and its marks are the means around their 10% and 90% points. Its count includes its share of the bonds, so a formally empty shell has one too.", "Energies are from the Fermi level, and states are counted down to −17 eV. A shell may have gaps between its marks, so its centre is a mean and needn't be a level. Weight in a distant band can pull a mark far out, and the centre too.", "Densities of states are of both spins, and are converged to about 5%, except beside narrow peaks and in dips. Those at the Fermi level are averaged over about 0.1 eV, so beside a steep edge they take in its tail.", "The rest of the states lies in shells that aren't named, such as most elements' outer s, or in no orbital, as between the atoms. Most metals' empty p shells aren't projected on, so their neighbours' counts and shares take in part of that weight.", "The d shell of Sc is wide enough to take in part of the neighbours' states, so its weight in the filled states and at the Fermi level can be too high."], "values": {"filled_shells": {"Sc 3d": {"electrons_per_atom": 2.2, "centre_eV": -1.8, "lower_mark_eV": -4.9, "upper_mark_eV": -0.3}, "Ge 4s": {"electrons_per_atom": 1.6, "centre_eV": -8.87, "lower_mark_eV": -9.8, "upper_mark_eV": -5.2}, "Ge 4p": {"electrons_per_atom": 3.9, "centre_eV": -2.92, "lower_mark_eV": -5.1, "upper_mark_eV": -1.3}}, "states_at_the_fermi_level_per_eV_per_atom": 0.34, "mean_states_per_eV_per_atom_in_ranges_from_the_fermi_level": {"−1.5 to 0 eV": 0.34, "−0.3 to 0 eV": 0.3, "0 to 0.3 eV": 0.41, "0 to 1.5 eV": 0.57}, "shares_at_the_fermi_level_percent": {"Sc 3d": 65, "Ge 4p": 9, "the rest": 26}, "states_at_the_fermi_level_per_eV_per_atom_of_its_element": {"Sc 3d": 0.89, "Ge 4s": 0.002, "Ge 4p": 0.13}}, "structure": {"cell": {"a": 4.171, "c": 4.452}, "sites": [["Sc", "1a", 0, 0, 0], ["Mg", "2e", 0, 0.5, 0.5], ["Ge", "1c", 0.5, 0.5, 0]], "relaxed_in": "r²SCAN", "starting_structure": "a calculated one from the Alexandria database"}, "ground_state": {"method": "r²SCAN", "program": "our DFT code", "energy_above_hull_meV_per_atom": 102, "magnetic_order": "none"}, "notes_on_the_results": {"notes": ["Within 1.5 eV of the Fermi level the density of states, per eV and atom and averaged over about 0.1 eV, is highest (0.82) at the upper end of that range. Within 1.5 eV of the Fermi level it is lowest (0.24) at −0.60 eV."]}, "run_times": {"this_property": ["Our DFT code, r²SCAN single point with density of states (4 atoms, 648 k-points, 3,840-point k-mesh for the density of states): 26 s on 4 vCPUs (Intel Xeon)."]}}